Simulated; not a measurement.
{"formula": "RbAgYBr6", "space_group": "C2", "property": "effective masses", "method": {"name": "r²SCAN+rVV10 without spin–orbit coupling or phonons, as the bare bands' conductivity masses, averaged over each edge's carriers at 300 K", "program": "The DFT code and BoltzTraP2 26.3.1"}, "notes": ["A carrier's mass is the harmonic mean over directions.", "The distance to the next band is the least at one k-point, among the states within 0.1 eV of the edge.", "The moments are held in their order, which a real crystal may have lost at 300 K. Another order, even of nearly the same energy, can halve or double a heavy mass.", "Values are capped at 50 mₑ. A heavier mass is only rough, and the interpolation's noise can make it far too light.", "The remaining notes are on the crystal's structure and ground state.", "Without a U, the gap in r²SCAN+rVV10 of a compound with moments on an open d shell can be several times too narrow.", "r²SCAN+rVV10 can choose the wrong magnetic order, or give one to a crystal that really has none."], "caution": "Some of these results are doubtful; see the notes after them.", "structure": {"cell": {"a": 7.532, "b": 11.757, "c": 7.279, "beta": 95.47}, "sites": [["Rb", "2a", 0, 0, 0], ["Ag", "2b", 0, 0.3142, 0.5], ["Y", "2b", 0, 0.6616, 0.5], ["Br", "4c", 0.1154, 0.4744, 0.7286], ["Br", "4c", 0.1877, 0.7945, 0.7549], ["Br", "4c", 0.191, 0.1615, 0.6928]], "relaxed_in": "r²SCAN+rVV10", "starting_structure": "a calculated one from the Alexandria database"}, "values": {"electron_mass_mₑ": 11, "electron_masses_by_direction_mₑ": {"along b": 4.5, "at 22° from [101]": 25, "at 20° from [10−1]": "over 50"}, "electron_density_of_states_mass_mₑ": 13, "effective_density_of_conduction_states_at_300_K_per_cm3": 1.2e+21, "distance_to_the_next_conduction_band_of_its_spin_eV": 3.65, "hole_mass_mₑ": 7.2, "hole_masses_by_direction_mₑ": {"along b": 3.2, "at 11° from [101]": 12, "at 9° from [10−1]": 41}, "hole_density_of_states_mass_mₑ": 6.1, "effective_density_of_valence_states_at_300_K_per_cm3": 3.8e+20, "distance_to_the_next_valence_band_of_its_spin_eV": 0.23}, "ground_state": {"method": "r²SCAN+rVV10", "program": "dft", "energy_above_hull_meV_per_atom": 63, "magnetic_order": "antiferromagnetic"}, "notes_on_the_results": {"notes": ["Electrons: 4.47 mₑ along b, 25.1 at 22° from [101] and 390 at 20° from [10−1], with a harmonic mean of 11.3. Their density-of-states mass, with all bands and valleys, is 13.3 mₑ. At the edge's own wavevector, the next band of its spin lies 3.85 eV higher. Among the states within 0.1 eV of the edge, that vertical distance falls to about 3.65 eV.", "The gap of these bands, 0.46 eV, is well under HSE06's, 1.20, so their edges may be other states than the real ones, or have other shapes.", "The magnetic cell is twice as large as the crystal's primitive cell. That folds the bands, so the next band can be the same one, brought from another wavevector."], "on_the_method": {"known_error": "We have no test on magnets or on bands as narrow as its electrons' and holes', whose masses depend strongly on the functional, and whose real carriers often hop as small polarons."}}, "run_times": {"this_property": ["r²SCAN+rVV10 single point with band energies, 5 runs (18 atoms, 75 k-points, spin-polarised): from 34 s (bands at 1 k-point) to 5.8 min (bands at 320 k-points) on 16 vCPUs (Intel Xeon), summing to 15 min.", "BoltzTraP2, band interpolation and Boltzmann transport (18 atoms, 8 bands, 196 irreducible k-points): 4 s on 4 vCPUs (AMD EPYC).", "Together these used 3.9 vCPU-hours."]}}